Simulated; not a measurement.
{"formula": "CuGaSn", "space_group": "R-3m", "property": "band gap", "method": {"name": "HSE06, without phonons or spin–orbit coupling", "program": "dft", "known_error": "In our tests HSE06 closed several narrow gaps, of up to 0.3 eV, and an optical one of 0.75 eV. A zero can also be false where the real crystal has a lower symmetry."}, "notes": ["The remaining notes are on the crystal's structure and ground state.", "r²SCAN puts grey tin, the reference for Sn, about 0.1 eV per atom too far below white tin, the metal (against the real difference in Mehl et al., arXiv:2010.07168). So a metal's formation energy can be about 0.1 eV too high for each Sn atom, as our fit to measured intermetallics also finds, with a wide scatter. That changes its energy above the hull only where elemental Sn is a competing phase."], "values": {"band_gap_eV": 0.0, "band_gap_with_spin_orbit_eV": null}, "structure": {"cell": {"a": 4.313, "c": 21.191}, "sites": [["Cu", "6c", 0, 0, 0.2453], ["Ga", "6c", 0, 0, 0.1289], ["Sn", "6c", 0, 0, 0.3798]], "relaxed_in": "r²SCAN", "starting_structure": "a calculated one from the Alexandria database"}, "ground_state": {"method": "r²SCAN", "program": "dft", "energy_above_hull_meV_per_atom": 88, "band_gap_eV": 0.0, "band_gap_with_spin_orbit_eV": 0.0, "magnetic_order": "none"}, "notes_on_the_results": {"notes": ["HSE06 with spin–orbit coupling wasn't run, since so plain a metal would have no gap with it either."]}, "run_times": {"this_property": ["HSE06 single point with band energies (6 atoms, 196 k-points, bands at 9 k-points): 17 s on 16 vCPUs (AMD EPYC)."]}}